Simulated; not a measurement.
{"formula": "CsMo3O8", "space_group": "P-3m1", "property": "relaxed structure and formation energy", "method": {"name": "r²SCAN+U (U = 2.7 eV on Mo)", "program": "dft", "known_error": "On oxides and halides with a U in our tests, it missed measured formation enthalpies by 0.03 eV per atom and volumes by 1% on average. Its competing phases and elements may have used any of our builds. Put on one zero, their energies agreed within 0.13 meV per atom in nine of ten, but about one magnetic run in fifty ended in another state."}, "notes": ["The hull is built from a list of measured and predicted phases of these elements, in the same method. Most of those were relaxed by a learned potential and then loosely by DFT, which in a few left the potential's cell as it was.", "The energies of the metals with a U, and of O₂, F₂ and Cl₂, each have a shift that is fitted to measured formation enthalpies.", "A label such as Mo1 counts that element's sites, in the structure's order.", "The formation energy is relative to bcc Cs, Mo's fitted energy and O₂'s fitted energy.", "Our list of phases has no other structure of this formula, so none was compared.", "Its gap is called direct or indirect in the zone of the magnetic cell, which is twice as large as the crystal's primitive cell and folds its bands.", "The gap in r²SCAN+U may be too narrow, but a U on Mo or W can also open a gap in a crystal that is really a metal.", "r²SCAN+U can choose the wrong magnetic order, or give one to a crystal that really has none."], "caution": "Some of these results are doubtful; see the notes after them.", "values": {"formation_energy_eV_per_atom": -2.079, "energy_above_hull_meV_per_atom": 0, "band_gap_eV": 2.45, "gap_is_direct": false, "least_direct_gap_eV": 2.59, "density_g_per_cm3": 3.83, "volume_Å3_per_atom": 19.81, "magnetic_order": "antiferromagnetic", "kind_of_order_is_decided_in_this_method": true, "net_moment_μB_per_formula_unit": 0.0, "dimensions_of_bonding": 3, "is_polar": false, "nearest_neighbours_Å": {"Mo–O": 1.72, "Cs–O": 3.26}, "neighbours": {"Cs": "12 O (6 at 3.26 and 6 at 3.41 Å)", "Mo1": "6 O at 2.08 Å [MoO₆ octahedron]", "Mo2": "4 O (1 at 1.72 and 3 at 1.78 Å) [MoO₄ tetrahedron]", "O1": "1 Mo at 1.72 Å and 3 Cs at 3.41 Å", "O2": "2 Mo at 1.78 and 2.08 Å (162° apart) and 1 Cs at 3.26 Å"}, "shortest_distances_of_other_pairs_Å": {"Mo–Mo": 3.82}, "lowest_mixture_of_other_formulas": [{"formula": "Cs2Mo3O10", "space_group": "C2/c", "share_of_atoms": 0.625, "formation_energy_eV_per_atom": -2.094, "structure_is_from": "the Materials Project"}, {"formula": "MoO2", "space_group": "P4_2/mnm", "share_of_atoms": 0.375, "formation_energy_eV_per_atom": -2.052, "structure_is_from": "the Materials Project"}], "energy_above_that_mixture_meV_per_atom": -1}, "structure": {"cell": {"a": 5.842, "c": 8.045}, "sites": [["Cs", "1a", 0, 0, 0], ["Mo", "1b", 0, 0, 0.5], ["Mo", "2d", "1/3", "2/3", 0.2777], ["O", "2d", "1/3", "2/3", 0.0633], ["O", "6i", 0.1662, 0.8338, 0.3472]], "relaxed_in": "r²SCAN+U (U = 2.7 eV on Mo)", "before_relaxation": {"source": "a calculated one from the Open Quantum Materials Database", "space_group": "P-3m1", "cell": {"a": 5.724, "c": 7.647}, "sites": [["Cs", "1a", 0, 0, 0], ["Mo", "1b", 0, 0, 0.5], ["Mo", "2d", "1/3", "2/3", 0.2628], ["O", "2d", "1/3", "2/3", 0.0328], ["O", "6i", 0.1629, 0.8371, 0.3505]]}}, "notes_on_the_results": {"notes": ["DFT reaches this structure both by itself and after a learned potential has taken the relaxation's first steps. No distortion of lower symmetry was looked for, except any that an order of spins or orbitals brings, so the crystal may be unstable against one.", "Through its 6 O, Mo1 shares corners with 6 Mo (Mo–O–Mo 162°). Through its 4 O, Mo2 shares corners with 3 Mo (Mo–O–Mo 162°). That count leaves out Cs.", "The relaxed crystal is itself among the listed phases, one from OQMD.", "A non-collinear magnetic order, of which none was calculated, is likely to be lower.", "Occupations of the d shells' natural orbitals, out of 1 for each spin, with U = 2.7 eV on Mo: Mo1, majority 0.95, 0.94 × 2, 0.28 × 2 and minority 0.24 × 2, 0.11, 0.10 × 2; Mo2, majority 0.43 × 2, 0.40, 0.39, 0.38 and minority 0.41 × 2, 0.40, 0.38, 0.36."]}, "run_times": {"relaxation_and_ground_state": ["The learned potential PET-MAD, first guess at the structure, which DFT may not use (12 atoms): 13 s on 4 vCPUs (Intel Xeon).", "r²SCAN+U single point, 7 runs: from 7 s (12 atoms, 36 k-points, light settings) to 36 s (24 atoms, 24 k-points, spin-polarised, light settings) on 4 vCPUs (Intel Xeon), summing to 2.0 min.", "r²SCAN+U single point, 4 runs (spin-polarised): from 8 s (12 atoms, 288 k-points) to 25 s (24 atoms, 144 k-points) on 16 vCPUs, summing to 54 s.", "r²SCAN+U relaxation, 2 runs (spin-polarised): 13 s (24 atoms, 24 k-points, 5 steps) and 15 s (12 atoms, 100 k-points, 8 steps) on 16 vCPUs (Intel Xeon).", "r²SCAN+U relaxation (12 atoms, 48 k-points, spin-polarised, 7 steps): 29 s on 4 vCPUs (Intel Xeon).", "r²SCAN+U single point with band energies, 3 runs (24 atoms, 144 k-points, spin-polarised): from 38 s (bands at 32 k-points) to 49 s (bands at 76 k-points) on 16 vCPUs (Intel Xeon), summing to 2.2 min.", "Together these used 68 vCPU-minutes."]}}